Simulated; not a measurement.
{"formula": "Cu2(OH)3Cl", "space_group": "Pnma", "property": "effective masses", "method": {"name": "r²SCAN without spin–orbit coupling or phonons, as the bare bands' conductivity masses, averaged over each edge's carriers at 300 K", "program": "The DFT code and BoltzTraP2 26.3.1"}, "notes": ["A carrier's mass is the harmonic mean over directions.", "The distance to the next band is the least at one k-point, among the states within 0.1 eV of the edge.", "The moments are held in their order, which a real crystal may have lost at 300 K. Another order, even of nearly the same energy, can halve or double a heavy mass.", "Coordinates of k are in the reciprocal axes of the conventional cell.", "The remaining notes are on the crystal's structure and ground state.", "r²SCAN can choose the wrong magnetic order, or give one to a crystal that really has none."], "caution": "Some of these results are doubtful; see the notes after them.", "values": {"electron_mass_mₑ": 5.4, "electron_masses_by_direction_mₑ": {"along a": 2.3, "along c": 10, "along b": 37}, "electron_density_of_states_mass_mₑ": 6.9, "effective_density_of_conduction_states_at_300_K_per_cm3": 4.5e+20, "conduction_bottom_at": "zone-boundary point k = (0.5, 0, 0)", "distance_to_the_next_conduction_band_of_its_spin_eV": 0.0, "hole_mass_mₑ": 7.3, "hole_masses_by_direction_mₑ": {"along b": 5.2, "along c": 5.3, "along a": 34}, "hole_density_of_states_mass_mₑ": 11, "effective_density_of_valence_states_at_300_K_per_cm3": 8.7e+20, "valence_top_at": "near k = (0, 0, 0.25)", "distance_to_the_next_valence_band_of_its_spin_eV": 0.0}, "structure": {"cell": {"a": 6.015, "b": 6.902, "c": 9.066}, "sites": [["Cu", "4a", 0, 0, 0], ["Cu", "4c", 0.1865, 0.25, 0.2568], ["O", "4c", 0.144, 0.25, 0.9941], ["O", "8d", 0.0626, 0.5679, 0.7894], ["H", "4c", 0.2944, 0.25, 0.9545], ["H", "8d", 0.0765, 0.0459, 0.7253], ["Cl", "4c", 0.1408, 0.25, 0.5617]], "relaxed_in": "r²SCAN", "starting_structure": "a measured one from the Crystallography Open Database"}, "ground_state": {"method": "r²SCAN", "program": "dft", "energy_above_hull_meV_per_atom": 0, "magnetic_order": "antiferromagnetic"}, "notes_on_the_results": {"notes": ["The gap of these bands, 1.10 eV, is well under HSE06's, 3.71, but HSE06 can overstate the gaps of such compounds, so either may be the nearer.", "The remaining notes are on the crystal's structure and ground state.", "In its magnetic order, a distortion shifts atoms by up to 0.02 Å, which is averaged out in the structure that is given.", "Without a U, the gap in r²SCAN of a compound with moments on an open d shell can be several times too narrow."], "on_the_method": {"known_error": "We have no test on magnets or on bands as narrow as its electrons' and holes', whose masses depend strongly on the functional, and whose real carriers often hop as small polarons."}}, "run_times": {"this_property": ["r²SCAN single point with band energies, 6 runs (36 atoms, 96 k-points, spin-polarised): from 64 s (bands at 1 k-point) to 9.3 min (bands at 320 k-points) on 16 vCPUs, summing to 28 min.", "BoltzTraP2, band interpolation and Boltzmann transport (36 atoms, 16 bands, 547 irreducible k-points): 6 s on 4 vCPUs (AMD EPYC).", "Together these used 7.4 vCPU-hours."]}}